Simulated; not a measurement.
{"formula": "CoSe2", "space_group": "Pnnm", "property": "dilute substitutional solute", "of": {"solute": "Fe"}, "method": {"name": "r²SCAN supercell, relaxed in a fixed cell and corrected for its strain", "program": "dft", "known_error": "In pure non-magnetic metals, plain r²SCAN missed 22 measured heats of solution by 0.13 eV on average and up to 0.5, 32 changes of volume by 0.6 Å³ and up to 3.8, with transition metals' the worst, and 18 bindings with a vacancy by 0.07 eV and up to 0.2, and all three heats at saturation were 0.3 to 0.7 eV too high; no compound was checked; no magnet was checked in this functional."}, "notes": ["One atom of Fe took the place of one of Co or Se in a ferromagnetic supercell of 48 atoms that repeats every 9.7 Å, and the atoms were relaxed in the fixed cell. Each of two unlike sites was calculated.", "The remaining notes are on the crystal's structure and ground state.", "Without a U, r²SCAN can turn an insulating sulfide or selenide with moments into a metal, as r²SCAN did GaV₄S₈ in our tests, though most such metals had no gap in HSE06 either.", "r²SCAN can give a metal moments that are too large, or that the real one lacks, and can choose the wrong order."], "values": {"replaces": "Co", "heat_of_solution_from_its_element_eV": -0.78, "chemical_potential_of_the_replaced_atom_for_that_heat_from_its_element_eV": -1.01, "heat_of_solution_at_saturation_eV": 0.19, "change_of_volume_Å3_per_solute_atom": -2.7, "solute_moment_μB": 0.1}, "structure": {"cell": {"a": 4.859, "b": 5.875, "c": 3.659}, "sites": [["Co", "2a", 0, 0, 0], ["Se", "4g", 0.2055, 0.3749, 0]], "relaxed_in": "r²SCAN", "starting_structure": "a calculated one from the Materials Project"}, "ground_state": {"method": "r²SCAN", "program": "dft", "energy_above_hull_meV_per_atom": 0, "magnetic_order": "ferromagnetic"}, "notes_on_the_results": {"notes": ["Its heat of solution on Co is −0.78 eV, counted from ferromagnetic bcc Fe (space group Im-3m), so dissolving it gives off heat. That is for the growth of the host that favours the solute most, with a chemical potential, counted from the element at 0 K, of −1.01 eV for Co, in equilibrium with elemental Se. The heat would be 1.47 eV on Se, in the growth that favours each. So those differences needn't be site preferences. The Fe prefers the site of Co to that of Se by 2.57 eV where the host is grown poorest in Co, and the site of Co to that of Se by 1.61 eV where it is poorest in Se. At saturation the heat on Co is 0.19 eV, with chemical potentials, counted from the elements at 0 K, of −0.97 eV for Fe and −1.01 eV for Co, in equilibrium with elemental Se and solid Fe₄Se₅ from our own calculations. That heat depends on how stable solid Fe₄Se₅ really is, for which only a predicted structure was used. The higher the heat at saturation, the less dissolves. r²SCAN puts the magnetic metal Fe too low in energy beside many of its compounds, so a heat that is counted from it may be some tenths of an eV too high, above all where the solute loses its moment.", "With the Fe on Co, relaxing moves the nearest atoms: 6 Se by 0.04 Å inwards. The Fe stays on the site, and as nearest neighbours has 6 Se at 2.39 Å. By the cell's stress and the host's bulk modulus, each atom of Fe would shrink the crystal by 2.7 Å³, or 16% of a mean atom's volume. The Fe has a moment of 0.10 μB, along the host's. It changes the crystal's net moment by −1.00 μB.", "On Se the Fe would change the volume by −8.2 Å³, has a moment of 3.27 μB along the host's, and has 1 Se at 2.43 Å and 3 Co at 2.44 to 2.52 Å.", "No site between the atoms was calculated. Each cell was relaxed again after the Fe had been pushed 0.3 Å off its place, so that no symmetry could hold it. That gained no more than 0.02 eV. A lower form may still have been missed. Zero-point motion and the entropy of vibrations are left out."]}, "run_times": {"this_property": ["Choice of a supercell: 3 s on 16 vCPUs (AMD EPYC).", "r²SCAN single point, 9 runs (spin-polarised): from 16 s (6 atoms, 1,536 k-points) to 5.7 min (48 atoms, 192 k-points) on 16 vCPUs (AMD EPYC), summing to 15 min.", "r²SCAN relaxation in a fixed cell, 6 runs (48 atoms, 3×3×3 k-mesh, spin-polarised): from 52 s (4 steps) to 3.5 min (5 steps) on 16 vCPUs (AMD EPYC), summing to 13 min.", "Together these used 7.6 vCPU-hours.", "Its runs, timed or not, include those on the perfect crystal, but not any shared ones behind its elements' energies and its competing phases."]}}